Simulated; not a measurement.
{"formula": "InGa2Sb3", "space_group": "Cc", "property": "piezoelectric response", "method": {"name": "r²SCAN+rVV10, from the Berry phases and stresses of strained cells, the Born charges and the vibrations at Γ, at 0 K, with the response to a field in r²SCAN", "program": "dft", "known_error": "In our tests of r²SCAN on three crystals like wurtzite, d₃₃ was 2 to 20% from the measured one, and a soft crystal's coefficients, or those whose electrons' and atoms' parts largely cancel, can be much further off."}, "notes": ["The coefficients are the independent ones of one domain, in Voigt's notation, with x along a and y in the plane of a and b. e is for a held strain, and d for a free crystal. Both change sign in the inverted crystal.", "The remaining notes are on the crystal's structure and ground state.", "The ground state's two gaps alone don't show whether spin–orbit coupling has inverted the bands.", "With spin–orbit coupling a gap in r²SCAN+rVV10 is usually too narrow, unless the bands are inverted, so it needn't be nearer the real one than the gap without."], "caution": "Some of these results are doubtful; see the notes after them.", "structure": {"cell": {"a": 7.64, "b": 13.249, "c": 7.629, "beta": 109.3}, "sites": [["In", "4a", 0, 0.0855, 0], ["Ga", "4a", 0.0002, 0.4168, -0.0002], ["Ga", "4a", 0.4995, 0.246, 0.9993], ["Sb", "4a", 0.3652, 0.4079, 0.1119], ["Sb", "4a", 0.3684, 0.2412, 0.6294], ["Sb", "4a", 0.3898, 0.0817, 0.1312]], "relaxed_in": "r²SCAN+rVV10", "starting_structure": "a calculated one from the Alexandria database"}, "values": {"largest_longitudinal_e_C_per_m2": 0.24, "largest_longitudinal_d_pC_per_N": 3.2, "largest_shear_d_pC_per_N": 5.5, "size_of_hydrostatic_d_pC_per_N": 0.0, "largest_longitudinal_g_mV_m_per_N": 20.6, "largest_thickness_coupling_k2_percent": 0.4, "largest_shear_thickness_coupling_k2_percent": 0.7, "largest_clamped_film_e31f_C_per_m2": 0.22, "largest_harvesting_figure_GPa": 0.3, "e_C_per_m2": {"e11": -0.16, "e12": 0.17, "e13": 0.0, "e15": -0.12, "e24": -0.11, "e26": 0.16, "e31": -0.12, "e32": -0.13, "e33": 0.24, "e35": 0.0}, "d_pC_per_N": {"d11": -2.1, "d12": 2.1, "d13": -0.1, "d15": -3.3, "d24": -3.0, "d26": 4.1, "d31": -1.5, "d32": -1.6, "d33": 3.2, "d35": 0.1}, "elastic_constants_GPa": {"C11": 97.6, "C12": 33.1, "C13": 26.5, "C22": 98.1, "C23": 26.6, "C33": 103, "C44": 26.7, "C55": 26.3, "C66": 32.4, "C15": 8.5, "C25": -8.2, "C35": 0.1, "C46": -8.3}}, "ground_state": {"method": "r²SCAN+rVV10", "program": "dft", "energy_above_hull_meV_per_atom": 7, "magnetic_order": "none"}, "notes_on_the_results": {"notes": ["The longitudinal e is largest in size along (x, y, z) = (0.00, 0.00, 1.00), at +0.24 C/m². Of that, +0.81 comes from the electrons with the atoms held, and −0.57 from the atoms' shifts.", "A plate's most nearly longitudinal thickness vibration has a coupling k² of up to 0.4%, with the plate's normal along (x, y, z) = (0.00, 0.00, 1.00). Along it, the static permittivity with the cell held is 17.2, and the stiffness against stretching is 103 GPa. A shear thickness vibration's k² is up to 0.7%, with the normal along (x, y, z) = (−0.29, 0.50, 0.82). Its motion is along (x, y, z) = (−0.40, 0.71, −0.58), with an e of 0.21 C/m² in size and a stiffness at zero field of 38.4 GPa. The static permittivity along that normal is 17.1.", "In a film that its substrate holds in the plane, the transverse coefficient e₃₁,f, which is the charge on its faces for a stretch in the plane, is up to 0.22 C/m² in size, with the film's normal along (x, y, z) = (−0.82, 0.00, 0.58). With that normal, e₃₁,f is +0.22 C/m² for a stretch along (x, y, z) = (0.58, 0.00, 0.82), against −0.21 for one across that. Of the +0.22, +0.70 comes from the electrons with the atoms held, and −0.48 from the atoms' shifts, to which the vibration at 220 cm⁻¹ (60% Ga and 40% Sb, by kinetic energy) gives −0.27. The harvesting figure e₃₁,f²/ε is up to 0.30 GPa, with the normal along (x, y, z) = (−0.82, 0.00, 0.58), where the film's relative permittivity is 17.1.", "In size, the largest longitudinal d is 3.2 pC/N, along (x, y, z) = (0.00, 0.00, 1.00). The largest voltage coefficient g of a plate with electrodes on its faces, which is d over the free crystal's permittivity, both along its normal, is 20.6 mV m/N, along (x, y, z) = (0.00, 0.00, 1.00). The largest shear coefficient of any cut is 5.5 pC/N in size, with the field along (x, y, z) = (−0.81, 0.00, 0.58), and the shear in the plane normal to the field. The hydrostatic coefficient, which is the polarisation that an equal pressure on all sides gives, is 0.0 pC/N in size.", "The electrons' and the atoms' parts largely cancel, so e and the figures that follow from it are rough.", "Spin–orbit coupling more than halves the gap in r²SCAN+rVV10, so these values, which leave it out, may be far off.", "The remaining notes are on the crystal's structure and ground state.", "In r²SCAN+rVV10, a gap as narrow as this crystal's is often half the real one, or less."]}, "run_times": {"this_property": ["r²SCAN+rVV10 finite-difference Γ-point phonons with their ground state (12 atoms, 5×5×5 k-mesh): 7.5 min on 16 vCPUs (AMD EPYC).", "r²SCAN DFPT permittivity and Born charges with their ground state (12 atoms, 5×5×5 k-mesh, further k-points of its own for the field's response): 4.3 min on 16 vCPUs (AMD EPYC).", "r²SCAN+rVV10 single point with Berry-phase polarisation, 9 runs (12 atoms, 6×6×6 k-mesh): 2.0 to 3.2 min each on 16 vCPUs, summing to 23 min.", "Together these used 9.2 vCPU-hours."]}}